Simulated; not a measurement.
{"formula": "RhSb3", "space_group": "Im-3", "property": "the paramagnet's gap, local moments and mass enhancement, from its d electrons' repulsion", "method": {"name": "DFT+DMFT, starting from the crystal as relaxed in r²SCAN", "program": "w2dynamics 1.1.5; Quantum ESPRESSO 7.5; TRIQS 4.0.2", "settings": {"double_counting": "fixed", "kelvin": 600, "anion_u": true}, "run_in": "r²SCAN+DMFT at 600 K with a fixed double counting", "by_quantity": ["band gap: r²SCAN+DMFT at 600 K with a fixed double counting, paramagnetic"], "in_general": "Dynamical mean-field theory solves open d shells' density–density repulsion by quantum Monte Carlo, without magnetic order, spin–orbit coupling or correlations between atoms. It starts from DFT, with a fixed U lowering anions' p levels. U is from linear response (±0.5 eV), and J 70% of the atom's. Gaps are mostly within 1 eV of measurement (Fe₂O₃'s is nearly doubled), γ within about threefold. Some Mott insulators stay metallic. Its bands are r²SCAN's, or PBEsol's if that loop fails, lets a d count run away or loses a high spin. In our tests its gaps on r²SCAN's and PBEsol's bands differed by up to about 0.8 eV, either way. On r²SCAN's its γ was lower in 9 of 10 metals, typically by 15%, and so further below measurement in 8. On r²SCAN's bands over a third of the high-spin oxides of Mn, Fe and Co didn't settle, and so got no values. On PBEsol's, the fluoride MnF₂'s gap is 2 to 4 eV too narrow. Quantum ESPRESSO gives the bands and U. TRIQS gives the orbitals and lattice sums, and w2dynamics the Monte Carlo, which TRIQS repeats. Our own scripts run the loop, fit the self-energy, and derive gaps, masses and γ.", "caveats": ["Hund's coupling, the double counting and the use of a U on anions were chosen here to suit measured gaps, masses and heat capacities, perhaps including this crystal's."]}, "notes": ["DFT+DMFT of the paramagnet at 600 K, by w2dynamics and TRIQS on Quantum ESPRESSO's r²SCAN bands without spin (with a GGA's pseudopotentials). The p levels are lowered by a fixed U, from linear response in other compounds: 2 eV on Sb. The d shells have U from linear response in PBEsol and J at 70% of the free atom's: 5.3 and 0.67 eV for Rh. The double counting is fixed at the bands' own d counts, which holds the shells near those, in place of the density's feedback."], "caution": "Some of these results are doubtful; see the notes after them.", "values": {"paramagnet's_state_by_DMFT_(insulator_semimetal_bad_metal_damped_metal_or_Fermi_liquid)": "semimetal", "paramagnet's_gap_by_DMFT_in_eV": 0, "magnetic_ions'_share_of_the_states_at_the_poorer_edge_of_the_gap_by_DMFT_taken_as_0_if_there_is_no_gap_or_a_wide_band_sets_it_in_%": 0, "mass_enhancement_by_DMFT": null, "electronic_heat_capacity_coefficient_γ_by_DMFT_per_formula_unit_in_mJ/(mol_K²)": null, "paramagnet's_largest_lasting_local_moment_along_one_axis_by_DMFT_in_μB": 0, "largest_instantaneous_local_moment_along_one_axis_by_DMFT_in_μB": 1.14}, "structure": {"cell": {"a": 9.312}, "sites": [["Rh", "8c", 0.25, 0.25, 0.25], ["Sb", "24g", 0, 0.1543, 0.3397]], "relaxed_in": "r²SCAN", "starting_structure": "a measured one from the Crystallography Open Database"}, "notes_on_the_results": {"notes": ["The paramagnet has no gap. Within a few kT of the Fermi level it has 0.02 states per eV per atom, against 0.02 in the bands. That is a semimetal, or a gap too narrow to survive at 600 K, so no mass is given. A gap under 0.2 eV counts as none here.", "Rh's d shell holds 8.51 electrons with its share of the bonds (8.43 in the bands), and that number fluctuates by ±0.83. Electrons in each orbital, lowest level first: t₂g 1.88 × 2; t₂g 1.88; eg 1.43 × 2.", "Rh's moment is 1.14 μB at any instant, as a root mean square along one axis, and 0.00 μB of that lasts rather than being screened. Independent electrons with these occupations would have 1.07 μB at any instant. Its d states peak at about −2.8 and +0.8 eV from the Fermi level. Peaks that lie over 1 eV away are rough, and may merge. A broad band may give none, though it holds many states. A lasting moment is the square root of the spin's correlation over an imaginary time of ħ/2kT. In a Fermi liquid it shrinks on cooling, and under about 0.15 μB it can't be told from zero."], "on_the_method": {"caveats": ["The paramagnet has no gap. Within a few kT of the Fermi level it has 0.02 states per eV per atom, against 0.02 in the bands. That is a semimetal, or a gap too narrow to survive at 600 K, so no mass is given."]}}, "run_times": {"this_calculation": ["Quantum ESPRESSO, DFPT@PBEsol linear-response Hubbard U with its ground state (16 atoms, 1 perturbed atom, coarse k- and q-meshes): 2.6 min on 16 vCPUs (Intel Xeon)."]}}